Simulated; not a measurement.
{"formula": "BaHfSi2O7", "space_group": "C2", "property": "spin–orbit splittings at the band edges", "method": {"name": "r²SCAN with spin–orbit coupling", "program": "dft", "known_error": "In our tests on 11 semiconductors with no atom heavier than tellurium, r²SCAN's split-off energies were typically 5% under the measured ones (in Carrier and Wei, arXiv:cond-mat/0403409), while its gaps are usually too narrow, and its spin splittings have had only one test against measurement (Sakano et al., arXiv:1205.3005)."}, "notes": ["The bands, and so the gap, were made self-consistent with spin–orbit coupling, with no atom moved.", "Coordinates of k are in the reciprocal axes of the conventional cell.", "The remaining notes are on the crystal's structure and ground state.", "The gap in r²SCAN is typically 20 to 30% too narrow, by our tests."], "structure": {"cell": {"a": 7.177, "b": 8.806, "c": 4.706, "beta": 99.01}, "sites": [["Ba", "2a", 0, 0, 0], ["Hf", "2a", 0, 0.5934, 0], ["Si", "4c", 0.2068, 0.27, 0.4304], ["O", "2b", 0, 0.202, 0.5], ["O", "4c", 0.1473, 0.7687, 0.2733], ["O", "4c", 0.1626, 0.4291, 0.2522], ["O", "4c", 0.211, 0.6444, 0.7728]], "relaxed_in": "r²SCAN", "starting_structure": "a calculated one from the Alexandria database"}, "values": {"r²SCAN_gap_without_the_coupling_eV": 5.48, "r²SCAN_gap_with_the_coupling_eV": 5.42, "valence_top_at": "near k = (0.69, 0, −0.29)", "conduction_bottom_at": "near k = (0, 0.88, 0)", "valence_spin_splitting_meV": 19, "conduction_spin_splitting_meV": 42, "conduction_spin_splitting_coefficient_α_eV_Å": 0.25}, "ground_state": {"method": "r²SCAN", "program": "dft", "energy_above_hull_meV_per_atom": 80, "magnetic_order": "none"}, "notes_on_the_results": {"notes": ["Without the coupling, neither edge is a threefold level that lies clear of the other bands, so no split-off energy is given.", "Spins at the valence edge: the band's two branches lie 19 meV apart, with their spins along [0 0 1]. The edge is a valley away from the k-points at which time reversal makes them meet, so it has no linear coefficient.", "Spins at the conduction edge: the band's two branches lie 42 meV apart. The edge lies 0.089 Å⁻¹ from the zone-boundary point k = (0, 1, 0), where time reversal makes them meet, and 13 meV lower than the band there. Near that point they part by 2αk, with a linear coefficient α of 0.25 eV Å along [0 1 0], 0.09 roughly along [1 0 3], and next to nothing at right angles to both. The spins keep mostly to one axis, along [0 1 0]. Their component along it makes up 91% of their squared length, with each direction of k weighted by its splitting squared. But the spin–orbit field that splits the branches keeps less to one axis than the spins do, since they follow it more fully along some axes than along others. The field's share, which is the largest α² over the sum of α² along α's three principal axes, is 88%, and counts as the overall share. Rashba's pattern makes up 1% of the spins' squared length, with the same weights."]}, "run_times": {"this_property": ["r²SCAN+SOC single point with band energies (11 atoms, 75 k-points, with a search for the band edges over many further k-points): 28 s on 16 vCPUs (AMD EPYC)."]}}